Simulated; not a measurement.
{"formula": "La8SnBi4Te3", "space_group": "R-3m", "property": "relaxed structure and formation energy", "method": {"name": "r²SCAN+rVV10", "program": "dft"}, "notes": ["A learned potential took the relaxation's first steps, and DFT finished it. No distortion of lower symmetry was looked for, except any that an order of spins or orbitals brings, so the crystal may be unstable against one.", "The values with spin–orbit coupling rest on a further run, with no atom moved. All the others leave it out.", "The hull is built from a list of measured and predicted phases of these elements, in the same method. Most of those were relaxed by a learned potential and then loosely by DFT, which in a few left the potential's cell as it was.", "Without spin–orbit coupling, which lowers free atoms of Tl, Pb, Bi and Po, the cohesive energy is too high.", "The states at the Fermi level are averaged over about 0.1 eV.", "A label such as La1 counts that element's sites, in the structure's order.", "Our list of phases has no other structure of this formula, so none was compared."], "values": {"formation_energy_eV_per_atom": -1.493, "energy_above_hull_meV_per_atom": 7, "cohesive_energy_eV_per_atom": 4.93, "band_gap_eV": 0.0, "states_at_fermi_level_per_eV_per_atom": 0.33, "unenhanced_sommerfeld_coefficient_mJ_per_K2_per_mol_of_atoms": 0.77, "density_g_per_cm3": 7.19, "volume_Å3_per_atom": 35.34, "magnetic_order": "none", "formation_energy_with_spin_orbit_eV_per_atom": -1.485, "band_gap_with_spin_orbit_eV": 0.0, "states_at_fermi_level_with_spin_orbit_per_eV_per_atom": 0.35, "dimensions_of_bonding": 3, "is_polar": false, "nearest_neighbours_Å": {"La–Sn": 3.24, "La–Bi": 3.26, "La–Te": 3.29}, "neighbours": {"La1": "3 Bi at 3.26 Å and 3 Te at 3.30 Å", "La2": "1 Sn at 3.24 Å, 3 Bi (2 at 3.27 and 1 at 3.32 Å) and 2 Te at 3.29 Å", "Sn": "6 La at 3.24 Å [octahedron]", "Bi1": "6 La at 3.32 Å [octahedron]", "Bi2": "6 La (2 at 3.26 and 4 at 3.27 Å) [octahedron]", "Te": "6 La (4 at 3.29 and 2 at 3.30 Å) [TeLa₆ octahedron]"}, "lowest_mixture_of_other_formulas": [{"formula": "La6Bi5Te", "space_group": "C2/m", "share_of_atoms": 0.375, "formation_energy_eV_per_atom": -1.417, "structure_is_from": "Alexandria"}, {"formula": "La3SnTe2", "space_group": "C2/c", "share_of_atoms": 0.375, "formation_energy_eV_per_atom": -1.605, "structure_is_from": "Alexandria"}, {"formula": "La4Bi3Te", "space_group": "I4/mmm", "share_of_atoms": 0.25, "formation_energy_eV_per_atom": -1.465, "structure_is_from": "Alexandria"}], "energy_above_that_mixture_meV_per_atom": 7}, "structure": {"cell": {"a": 9.286, "c": 22.716}, "sites": [["La", "6c", 0, 0, 0.2486], ["La", "18h", 0.164, 0.836, 0.0829], ["Sn", "3a", 0, 0, 0], ["Bi", "3b", 0, 0, 0.5], ["Bi", "9d", 0.5, 0, 0.5], ["Te", "9e", 0.5, 0, 0]], "relaxed_in": "r²SCAN+rVV10", "before_relaxation": {"source": "a calculated one from the Alexandria database", "space_group": "R-3m", "cell": {"a": 9.317, "c": 22.795}, "sites": [["La", "6c", 0, 0, 0.249], ["La", "18h", 0.1643, 0.8357, 0.0827], ["Sn", "3a", 0, 0, 0], ["Bi", "3b", 0, 0, 0.5], ["Bi", "9d", 0.5, 0, 0.5], ["Te", "9e", 0.5, 0, 0]]}}, "notes_on_the_results": {"notes": ["Through its 3 Te, La1 shares edges with 3 La, and corners with 9 La (La–Te–La 90 to 180°). Through its 2 Te, La2 shares an edge with 1 La, and corners with 8 La (La–Te–La 89 to 180°). That count leaves out Sn and Bi.", "The formation energy is relative to double hcp La, grey Sn, rhombohedral Bi and trigonal Te.", "No lower state came from starting with parallel spins."], "on_the_method": {"known_error": "On compounds with a large volume per atom in our tests, it missed measured formation enthalpies by 0.06 eV per atom and volumes by 1.7% on average. Its competing phases and elements may have used any of our builds. Put on one zero, their energies agreed within 0.13 meV per atom in nine of ten, but about one magnetic run in fifty ended in another state."}}, "run_times": {"relaxation_and_ground_state": ["The learned potential PET-MAD, first guess at the structure, which DFT may not use (16 atoms): 17 s on 4 vCPUs (AMD EPYC).", "r²SCAN+rVV10 single point, 2 runs (16 atoms): 24 s (16 k-points, spin-polarised) and 24 s (4×4×4 k-mesh, light settings) on 4 vCPUs (AMD EPYC).", "r²SCAN+rVV10 single point, 2 runs (16 atoms, 4×4×4 k-mesh, spin-polarised, light settings): 12 to 14 s each on 16 vCPUs (AMD EPYC).", "r²SCAN+rVV10 relaxation, 2 runs (16 atoms): 18 s (4×4×4 k-mesh, 5 steps) and 34 s (7×7×7 k-mesh, 3 steps) on 16 vCPUs (AMD EPYC).", "r²SCAN+rVV10 single point with band energies (16 atoms, 108 k-points, bands at 60 k-points): 26 s on 16 vCPUs (AMD EPYC).", "r²SCAN+rVV10 single point with density of states (16 atoms, 50 k-points, 400-point k-mesh for the density of states): 18 s on 16 vCPUs (AMD EPYC).", "r²SCAN+rVV10+SOC single point with density of states (16 atoms, 50 k-points, 400-point k-mesh for the density of states): 69 s on 16 vCPUs (AMD EPYC).", "Together these used 55 vCPU-minutes."]}}